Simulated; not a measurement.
{"formula": "Ca3Ag7Ga4", "space_group": "C2/m", "property": "optical response and colour of a metal", "method": {"name": "r²SCAN", "program": "dft", "known_error": "In our tests on 21 metals, its reflectance near 633 nm missed the measured one by 4 percentage points in the median, but by 19 to 28 in copper, TiN and AuAl₂, and in an earlier test by 38 in VN."}, "notes": ["The spectrum is that of independent particles, without local fields or spin–orbit coupling. The free electrons' damping isn't calculated, but taken as 0.1 eV. The transitions between bands are smeared by 0.1 eV, and their lifetimes, which would smooth peaks and dips, are left out.", "A reflectance is a flat surface's at normal incidence, and the colour is that of its mirror reflection in daylight. They and ε are means over polarisations. The film is free-standing and has that mean ε, and the sunlight is AM1.5G. The sphere is far smaller than the wavelength, and a value for a range is a mean over photon energy.", "r²SCAN puts the filled d bands of Ag too high, so any transitions from them begin too low, in a true metal by some tenths of an eV.", "The lowest plasmon is taken as the first energy at which ε₁ rises through zero with an ε₂ under 2, or under 5 if that zero is sharp. The strongest peak of energy loss can lie far higher. Over 8 eV ε₁ often grazes zero, so the plasmon can be many eV wide, and another zero could have counted. Its energy hasn't been tested against measurement."], "values": {"unscreened_plasma_energy_of_free_electrons_eV": 4.27, "least_unscreened_plasma_energy_over_polarisations_eV": 3.69, "polarisation_of_plasmon_and_onset": "in the direction in which the crystal conducts best", "lowest_plasmon_eV": 10.7, "interband_onset_eV": null, "reflectance_percent": {"450 nm": 65, "550 nm": 69, "633 nm": 71, "650 nm": 71}, "permittivity_at_633_nm": {"ε1": -14, "ε2": 16}, "interband_ε2": {"0.5 eV": 87, "0.75 eV": 60, "1 eV": 40, "1.25 eV": 31, "1.5 eV": 25, "2 eV": 15, "3 eV": 6.4, "5 eV": 4.7}, "plasmonic_quality_−ε1/ε2_at_633_nm": 0.87, "colour_CIELAB": {"L*": 86, "a*": 1, "b*": 4, "C*": 4}, "sunlight_absorbed_by_an_opaque_piece_percent": 29, "daylight_through_a_10_nm_film_percent": 30, "width_of_hyperbolic_range_eV": 0.0, "absorption_of_a_small_sphere_in_water_um2_per_um3": {"400 to 700 nm": 22, "700 to 1350 nm": 4.1}, "mean_interband_ε2_from_800_to_2500_nm": 45}, "structure": {"cell": {"a": 16.33, "b": 4.51, "c": 9.267, "beta": 123.84}, "sites": [["Ca", "2a", 0, 0, 0], ["Ca", "4i", 0.3065, 0, 0.3064], ["Ag", "2c", 0, 0, 0.5], ["Ag", "4i", 0.1349, 0, 0.8621], ["Ag", "4i", 0.3226, 0, 0.6836], ["Ag", "4i", 0.4992, 0, 0.2905], ["Ga", "4i", 0.1269, 0, 0.4072], ["Ga", "4i", 0.3281, 0, 0.9715]], "relaxed_in": "r²SCAN", "starting_structure": "a calculated one from the Alexandria database"}, "ground_state": {"method": "r²SCAN", "program": "dft", "energy_above_hull_meV_per_atom": 34, "magnetic_order": "none"}, "notes_on_the_results": {"notes": ["The free electrons' plasma energy is 4.27 eV (5.0 along b, 4.0 at 12° from a and 3.7 at 22° from c). The plasmon is given for light polarised in the direction in which the crystal conducts best. With the transitions between bands, the lowest plasmon lies at 10.70 eV, where that polarisation's ε₁ rises through zero and ε₂, with the free electrons' part, is 1.1.", "Up to 8 eV, the mean ε₂ of the transitions between bands has a local peak of 4.8 at 5.1 eV. For light polarised in the direction in which the crystal conducts best, the ε₂ of the transitions between bands is already over 1 at 0.3 eV, the lowest energy that is looked at, so no onset is given. A clear window, in which it stays under 1 just above the plasmon, is looked for only where the plasmon lies under 5 eV.", "At 633 nm, depending on the polarisation, the reflectance runs from 69 to 74%, a contrast of 5 points.", "Between 0.5 and 5 eV, a small sphere of it in water absorbs with its most prominent peak at 3.73 eV, where its cross-section for each volume is 98 μm² per μm³ and ε is −3.7 + 3.6i for the polarisation that absorbs most. The sphere's plasmon needs ε₁ near −3.5 and a small ε₂."]}, "run_times": {"this_property": ["r²SCAN single point with independent-particle optics (14 atoms, 240 k-points, 206 bands, k·p interpolation between the k-points): 96 s on 16 vCPUs (Intel Xeon)."]}}